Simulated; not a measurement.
{"formula": "BaYAg2", "space_group": "P4/mmm", "property": "Bader charges", "method": {"name": "r²SCAN, with Bader's analysis of the density", "program": "our DFT code", "known_error": "In our tests on over 100 crystals, our DFT code's and VASP's mean charges of an element differed by 0.01 e in the median, and by about 0.3 e at most, in perchlorates, where our DFT code's match a calculation with all the electrons."}, "notes": ["A Bader charge is not an oxidation state: in a salt it's usually smaller, and in an alloy it also counts how the atoms share the space.", "Our own script averages the atoms' charges, and gives any maximum of the density on a bond between two like atoms of a non-metal or metalloid to those atoms.", "Electrons between the atoms, as in an electride, count as an atom's unless the density has a maximum there."], "structure": {"cell": {"a": 3.811, "c": 7.795}, "sites": [["Ba", "1a", 0, 0, 0], ["Y", "1b", 0, 0, 0.5], ["Ag", "2h", 0.5, 0.5, 0.3053]], "relaxed_in": "r²SCAN", "starting_structure": "a calculated one from the Alexandria database"}, "values": {"mean_charges_e": {"Ba": 1.07, "Y": 1.61, "Ag": -1.34}, "mean_basin_volumes_Å3": {"Ba": 29.8, "Y": 17.5, "Ag": 33.0}}, "ground_state": {"method": "r²SCAN", "program": "our DFT code", "energy_above_hull_meV_per_atom": 49, "magnetic_order": "none"}, "run_times": {"this_property": ["Our DFT code, r²SCAN single point with Bader charges (4 atoms, 1,960 k-points): 19 s on 4 vCPUs (AMD EPYC)."]}}